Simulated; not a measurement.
{"formula": "DyAl3", "space_group": "Pm-3m", "property": "orbital make-up of the electronic states", "method": {"name": "r²SCAN, with Löwdin's projections of the states", "program": "our DFT code", "known_error": "In our tests on 61 crystals, our DFT code and VASP agreed within 0.05 eV on a centre and 1 point on a share nine times in ten, but another choice of orbitals often changes a share by 10 to 60% of itself, and typically moves a centre by 0.1 eV, or by 0.3 for an early metal's d and 0.7 for a metal's p."}, "notes": ["Our DFT code projects the states on free atoms' orbitals, made orthogonal by Löwdin's method, and our own script averages over energy, so counts and shares are approximate.", "A shell's centre is the mean energy of the middle 80% of its filled states, over all its element's atoms, and its marks are the means around their 10% and 90% points. Its count includes its share of the bonds, so a formally empty shell has one too.", "Energies are from the Fermi level, and states are counted down to −17 eV. A shell may have gaps between its marks, so its centre is a mean and needn't be a level. Weight in a distant band can pull a mark far out, and the centre too.", "Densities of states are of both spins, and are converged to about 5%, except beside narrow peaks and in dips. Those at the Fermi level are averaged over about 0.1 eV, so beside a steep edge they take in its tail.", "The rest of the states lies in shells that aren't named, such as most elements' outer s, or in no orbital, as between the atoms. Most metals' empty p shells aren't projected on, so their neighbours' counts and shares take in part of that weight.", "The d shell of Dy is wide enough to take in part of the neighbours' states, so its weight in the filled states and at the Fermi level can be too high.", "The remaining notes are on the crystal's structure and ground state.", "Dy is calculated as trivalent, with its 4f electrons held in the core, so their moment and levels are left out. Its PAW file is pslibrary's, regenerated with an added f projector that was set by agreement with VASP."], "caution": "The crystal's structure or ground state is in some doubt; see the notes after the results.", "structure": {"cell": {"a": 4.232}, "sites": [["Dy", "1a", 0, 0, 0], ["Al", "3c", 0, 0.5, 0.5]], "relaxed_in": "r²SCAN", "starting_structure": "a calculated one from the Materials Project"}, "values": {"filled_shells": {"Dy 5d": {"electrons_per_atom": 2.8, "centre_eV": -2.52, "lower_mark_eV": -5.7, "upper_mark_eV": -0.6}, "Al 3p": {"electrons_per_atom": 2.0, "centre_eV": -3.25, "lower_mark_eV": -7.1, "upper_mark_eV": -1.0}}, "states_at_the_fermi_level_per_eV_per_atom": 0.27, "mean_states_per_eV_per_atom_in_ranges_from_the_fermi_level": {"−1.5 to 0 eV": 0.33, "−0.3 to 0 eV": 0.29, "0 to 0.3 eV": 0.27, "0 to 1.5 eV": 0.4}, "shares_at_the_fermi_level_percent": {"Al 3p": 48, "Dy 5d": 39, "the rest": 13}, "states_at_the_fermi_level_per_eV_per_atom_of_its_element": {"Dy 5d": 0.42, "Al 3p": 0.17}}, "ground_state": {"method": "r²SCAN", "program": "our DFT code", "energy_above_hull_meV_per_atom": 16, "magnetic_order_without_4f_moments": "none"}, "notes_on_the_results": {"notes": ["Within 1.5 eV of the Fermi level the density of states, per eV and atom and averaged over about 0.1 eV, is highest (0.65) at +1.15 eV. Within 1.5 eV of the Fermi level it is lowest (0.25) at +0.35 eV.", "The remaining notes are on the crystal's structure and ground state.", "The crystal lies 16 meV per atom above another structure of this formula, one from the Materials Project in space group P6_3/mmc."]}, "run_times": {"this_property": ["Our DFT code, r²SCAN single point with density of states (4 atoms, 9×9×9 k-mesh, 16×16×16 k-mesh for the density of states): 6 s on 4 vCPUs (AMD EPYC)."]}}